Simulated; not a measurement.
{"formula": "Ac6PuO12", "space_group": "R-3", "property": "refractive index and optical absorption", "method": {"name": "r²SCAN by independent particles, moved to HSE06's gap, without excitons, local fields, phonons or spin–orbit coupling", "program": "dft", "known_error": "We have no test on magnets, and in our tests on 54 other crystals with direct gaps over 1.2 eV, it missed the refractive index measured below the gap by 3% on average."}, "notes": ["Spin–orbit coupling, which is left out, splits a partly filled f shell, and may change the gap and this spectrum markedly.", "The onsets share the error of HSE06's gap. We have no test on such magnets, and in our tests on four magnetic dioxides of actinides HSE06 missed the measured gap by 0.3 eV on average.", "Coordinates of k are in the reciprocal axes of the conventional cell.", "The remaining notes are on the crystal's structure and ground state.", "A partly filled 5f shell has several states in r²SCAN, and a calculation can end in one that is up to 0.1 eV per atom above the lowest, with another gap and another ranking of the magnetic orders.", "r²SCAN puts the filled 5f levels of plutonium too high and the empty ones too low, so the real gap may be much wider than r²SCAN's, as it was by 1.5 to 2 eV in our tests of three dioxides.", "With spin–orbit coupling a gap in r²SCAN is usually too narrow, so it needn't be nearer the real one than the gap without.", "r²SCAN can choose the wrong magnetic order, or give one to a crystal that really has none."], "caution": "Some of these results are doubtful; see the notes after them.", "structure": {"cell": {"a": 10.785, "c": 10.315}, "sites": [["Ac", "18f", 0.0462, 0.2537, 0.6489], ["Pu", "3a", 0, 0, 0], ["O", "18f", 0.0381, 0.2275, 0.4048], ["O", "18f", 0.0411, 0.1834, 0.8956]], "relaxed_in": "r²SCAN", "starting_structure": "a calculated one from the Alexandria database"}, "values": {"refractive_index_at_long_wavelengths": 1.99, "electronic_permittivity": 3.95, "refractive_index_at_589_nm": 2.04, "refractive_index_at_589_nm_by_polarisation": {"across c": 2.05, "along c": 2.01}, "birefringence_at_long_wavelengths": 0.035, "birefringence_at_589_nm": 0.041, "abbe_number": null, "onset_of_direct_absorption_at_1_per_μm_eV": 3.37, "onset_above_band_gap_eV": 0.69, "onset_of_direct_absorption_at_10_per_μm_eV": 4.03, "direct_absorption_at_589_nm_per_μm": 0, "efficiency_of_an_ideal_solar_cell_0.5_μm_thick_by_direct_absorption_percent": 2.6}, "ground_state": {"method": "r²SCAN", "program": "dft", "energy_above_hull_meV_per_atom": 0, "magnetic_order": "ferromagnetic", "kind_of_order_is_decided_in_this_method": false}, "notes_on_the_results": {"notes": ["Every transition is moved up by 1.70 eV, which makes the least direct gap 2.70 eV, as in HSE06. That is also its band gap, to within 0.02 eV.", "The transition across r²SCAN's least direct gap, at the zone-boundary point k = (0.5, 0, 0.5), is forbidden or nearly so: its Kane energy 2|p|²/m is under 0.01 eV. No transition at that point up to 3.0 eV higher has a mean Kane energy of 1 eV.", "Direct absorption that is under 1 per μm, but can still matter in a thick piece, begins at the least direct gap of 2.70 eV.", "Some polarisation reaches 1 per μm at 3.22 eV, and at 3.43 eV all of them do, a spread of 0.21 eV. By axis, it is first reached at 3.36 eV across c and 3.42 eV along c. In between, the strongest absorption falls back to 0.67 per μm, at 3.34 eV.", "Up to 10 eV, the mean ε₂, smoothed by 0.1 eV, has peaks of 1.5 at 5.0 eV and 2.1 at 6.3 eV.", "The mean index rises by 0.0437 from 656 to 486 nm, for an Abbe number of 23.7, which doesn't count, since the crystal absorbs at or near those wavelengths.", "Sunlight (AM1.5G) offers 4.2 mA/cm² above the band gap of 2.68 eV, of which a film 500 nm thick on a mirror, with no reflection at its front, absorbs 1.2. With only the radiative loss of a perfect absorber with that gap, a film's efficiency would be 2.6%. That is as uncertain as the absorption near the edge.", "The shift exceeds the gap that it corrects, so the strength of the absorption near the edge is uncertain. Where that absorption is strong, the index is uncertain too, even at long wavelengths. In a magnet one shift for all transitions is crude, and those within an ion's own shell, which colour many such crystals, are missing. Its magnetic order, with its orbitals, has less symmetry than the given structure, and so adds to any difference between polarisations. Domains, or warmth, would average that part out. With Pu, spin–orbit coupling could lower the edge by anything from almost nothing to about 1.2 eV, and no value from this spectrum is corrected for that. If p, d or f levels of Pu form a band edge, spin–orbit coupling mixes them, which can brighten a weak or forbidden transition, though not one that parity forbids, and can shrink the spread between polarisations. r²SCAN misplaces the f levels of Pu, so the transitions from or to them are unreliable.", "The order of its spins splits polarisations that the given structure makes alike, so the spread of the onsets is unsure, and the birefringence may owe something to that order.", "The remaining notes are on the crystal's structure and ground state.", "The ground state's moments on plutonium are the spins alone, without the orbital moments that spin–orbit coupling brings. The real moments on plutonium, and their order, may be quite different, or they may vanish.", "The magnetic order is undecided, since the lowest states are too close to rank with confidence. The spins lie 7.1 Å or more apart and hardly couple, so they would be paramagnetic at all but the lowest temperatures.", "A distortion to a lower symmetry shifts atoms by up to 0.02 Å, which is averaged out in the structure that is given."]}, "run_times": {"this_property": ["HSE06 single point with band energies, 2 runs (19 atoms, 18 k-points, bands at 6 k-points, spin-polarised): 24 to 27 min each on 32 vCPUs.", "PBEsol+U single point, 2 runs (19 atoms, 8 k-points, spin-polarised): 22 to 99 s each on 4 vCPUs (Intel Xeon).", "PBEsol+U search for the lowest filling of the orbitals (19 atoms, 8 k-points, spin-polarised, light settings): 49 s on 4 vCPUs (AMD EPYC 9R45).", "r²SCAN single point with independent-particle optics, 2 runs (19 atoms, 128 k-points, spin-polarised): 4.8 min (1 k-point for the optics, 111 empty bands) and 73 min (153 empty bands, k·p interpolation between the k-points) on 16 vCPUs (Intel Xeon).", "Together these used 48 vCPU-hours."]}}